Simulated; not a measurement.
{"property": "XPS core-level shifts at a defect", "host": "monoclinic ZrO₂", "formula": "ZrO2", "space_group": "P2_1/c", "defect": "N on a site of O next to Nb on a site of Zr", "symbol": "N_O–Nb_Zr(0)", "charge": 0, "series": ["Core-level shifts of N in monoclinic ZrO₂", "Core-level shifts of Nb in monoclinic ZrO₂", "Core-level shifts of the host's atoms around a guest on a site of O next to Nb on a site of Zr in monoclinic ZrO₂"], "method": "Every value is calculated by DFT, and not measured, in the plane-wave PAW program VASP 6.6.1. The cell has 144 sites, on a lattice from r²SCAN in our DFT code, with one mean-value k-point, a cutoff of 410 eV and the PAW files N, Nb_sv, O and Zr_sv. The start is the lowest state of this charge in an earlier search of many sites, shapes and spins, in r²SCAN and HSE06. Its relaxation is in the meta-GGA r²SCAN, as a closed shell. That state's bonds, charges and core levels are used to choose at most three atoms, within 5.5 Å of the defect. On that structure, r²SCAN, the screened hybrid HSE06 and the GGA PBEsol give each one's binding energy as the difference of two total energies (ΔSCF), without and with a whole core hole. Its electron leaves the cell, the valence electrons relax, and the atoms and the other core electrons are held. The hole has no spin, and there is no spin–orbit coupling. Such an energy holds a constant of the PAW file, so only its shift is given, from a reference in the same supercell. Our own code aligns each cell with the perfect one by its far atoms' core levels, and takes out the potential of a charged defect's images, as Kumagai and Oba's point charges (Phys. Rev. B 89, 195205) in the crystal's calculated static permittivity. Bader charges are from critic2, with the smooth valence density summed in the whole density's basins, so they can differ from all-electron ones. The warm-ups start from neutral atoms' density, which in a charged cell draws a harmless warning from VASP's mixer (BRMIX).", "definitions": "A positive shift is to a higher binding energy. It's that between two peaks of one sample, with one Fermi level, in the limit of few defects. A defect that moves the Fermi level also moves all the peaks together, which isn't counted. A charged defect's own potential is counted, with no screening by free carriers or by a nearby defect of the other sign. The initial-state part is from the Kohn–Sham core level in the ground state, and the screening part is the rest, which is negative where the electrons screen the hole better than at the reference. The final state is the one that an SCF with a closed shell reached, and there are no satellites, widths or intensities. Few atoms lie beside a dilute defect, so a shift doesn't show that its peak could be seen. A small v is a vacancy.", "lab_check": "This method missed its lab check, whose mark was a mean miss of 25%. On 36 shifts of a host's atom with one or two known bonds changed, r²SCAN's mean miss was 0.63 eV, or 56% of the measured shifts' mean size (59% in HSE06 and 52% in PBEsol). Of the 34 that were measured at 0.3 eV or more, it gave 33 the right sign and 1 almost no shift, but it gave the smaller shift of Si–H in silicon the wrong sign. All are lines of O, C, Si, Ge or As, so no metal's line was checked, and none was measured at a lone defect in a bulk crystal. They are of the same bond at a surface, at an interface or in a film, where its strain, screening and charge differ. Our shift was too large in 13 of the 14 where our defect was charged (mostly O–H), and too small in 15 of the 22 where it was neutral. On 6 shifts between two forms of a guest, mostly in heavily doped or implanted samples, r²SCAN's mean miss was 2.55 eV (89%), with every sign right. Most of that miss is from two shifts in SiO₂ between forms of opposite charge, which it made about 2.5 times too large.", "known_error": "In our tests in r²SCAN, a cell about twice as large moved 35 shifts at 16 charged defects by a mean 0.02 eV (1.5% of their mean size) and at most 0.08, and 12 shifts at 6 neutral ones by a mean 0.04 eV (6%) and at most 0.15, at a deep defect in silicon. A cutoff of 600 eV with harder PAW files for the light elements moved 20 shifts by a mean 0.01 eV (0.7%). Like atoms' core levels in the perfect cells differ by up to 0.04 eV, and mostly by under 0.01, so a shift of under 0.1 eV means little. Searching 61 defects again, with three times the random moves, found a lower state at 7 of their 183 stable charges (4%).", "lines": [{"line": "N 1s", "atom": "N1", "which": "the defect's own N", "neighbours_in_r²SCAN": "1 Nb at 1.95 Å and 3 Zr at 2.20 to 2.32 Å", "Bader_charge_in_r²SCAN_e": -1.56, "against": "the line of N_O(-1) in the same crystal", "shift_eV": {"r²SCAN": 0.65, "HSE06": 0.69, "PBEsol": 0.61}, "agreement_between_methods": "The three methods agree on the sign. They span 0.08 eV, or 12% of their mean size.", "parts_in_r²SCAN_eV": {"initial_state": 0.74, "screening": -0.09}, "alignment_and_images_included_in_r²SCAN_eV": 0.15, "reference_sites_in_r²SCAN": [{"neighbours": "4 Zr at 2.11 to 2.19 Å and 4 O at 2.59 to 2.72 Å", "Bader_charge_e": -1.68}]}, {"line": "Nb 3d", "atom": "Nb2", "which": "the defect's own Nb", "neighbours_in_r²SCAN": "1 N at 1.95 Å and 6 O at 1.97 to 2.26 Å", "Bader_charge_in_r²SCAN_e": 2.72, "against": "the line of Nb_Zr(+1) in the same crystal", "shift_eV": {"r²SCAN": -0.92, "HSE06": -1.0, "PBEsol": -0.85}, "agreement_between_methods": "The three methods agree on the sign. They span 0.15 eV, or 16% of their mean size.", "parts_in_r²SCAN_eV": {"initial_state": -0.8, "screening": -0.12}, "alignment_and_images_included_in_r²SCAN_eV": -0.16, "reference_sites_in_r²SCAN": [{"neighbours": "7 O at 1.92 to 2.26 Å", "Bader_charge_e": 2.83}]}, {"line": "O 1s", "atom": "O3", "which": "the O whose bonds the defect changes most, or one of several such, which is on or near a site of its own, 2.0 Å from the nearest part of the defect", "neighbours_in_r²SCAN": "1 Nb at 1.97 Å and 2 Zr at 2.14 to 2.21 Å", "Bader_charge_in_r²SCAN_e": -1.25, "against": "the line of O on the same kind of site in the perfect crystal", "shift_eV": {"r²SCAN": 0.2, "HSE06": 0.22, "PBEsol": 0.19}, "shift_from_the_mean_line_of_all_its_sites_eV": {"r²SCAN": -0.02, "HSE06": -0.03, "PBEsol": -0.04}, "agreement_between_methods": "The three methods agree on the sign. They span 0.03 eV, or 15% of their mean size.", "parts_in_r²SCAN_eV": {"initial_state": 0.38, "screening": -0.18}, "alignment_and_images_included_in_r²SCAN_eV": 0.0, "reference_sites_in_r²SCAN": [{"share": 0.5, "neighbours": "4 Zr at 2.15 to 2.27 Å", "Bader_charge_e": -1.36, "shift_from_the_mean_eV": 0.22}, {"is_this_atom's": true, "share": 0.5, "neighbours": "3 Zr at 2.05 to 2.16 Å", "Bader_charge_e": -1.3, "shift_from_the_mean_eV": -0.22}]}], "structure_in_r²SCAN": {"shape": "One N lies on a 4-fold site of O, with 1 Nb at 1.95 Å, 3 Zr at 2.20 to 2.32 Å and 5 O at 2.58 to 2.80 Å. One Nb lies on a 7-fold site of Zr, with 1 N at 1.95 Å and 6 O at 1.97 to 2.26 Å. Those two atoms are 1.95 Å apart. The site of O that holds N is of kind 1 of 2, which has 4 Zr at 2.15 to 2.27 Å in the perfect crystal.", "largest_force_eV_per_Å": 0.03, "triplet_above_the_closed_shell_at_this_structure_and_k_point_eV": 3.56, "nearest_and_most_shifted_atoms": {"columns": "atom, x, y and z (Å from the defect's middle), Bader charge (e), and initial-state shift (eV; N 1s, Nb 3d, O 1s and Zr 3d) from its own site in the perfect crystal, or for one of the defect's own atoms from its reference", "rows": ["N1 -0.295 -0.677 -0.633 -1.56 +0.74", "Nb2 0.295 0.678 0.633 +2.72 -0.80", "O3 1.481 2.115 -0.015 -1.25 +0.38", "O4 1.964 -0.368 0.985 -1.25 +0.27", "O5 -1.207 1.770 1.617 -1.32 +0.19", "Zr6 -1.888 -1.867 0.298 +2.62 -0.20", "O7 1.058 1.358 2.586 -1.28 +0.02", "O8 -0.827 1.825 -0.944 -1.33 +0.07", "O9 -0.757 -0.821 1.954 -1.33 +0.06", "Zr10 -1.470 0.275 -2.315 +2.63 -0.18", "Zr11 0.733 -2.313 -1.911 +2.64 -0.07", "O12 -2.685 -1.218 -1.606 -1.30 -0.03", "O13 0.082 -0.851 -3.338 -1.36 +0.00", "O14 -0.820 -3.461 -0.932 -1.36 +0.00", "O15 2.480 -1.235 -1.627 -1.29 -0.01", "O16 1.524 -3.018 -0.014 -1.29 +0.00", "Zr17 3.225 3.315 0.294 +2.66 +0.12", "O18 -3.626 -3.024 -0.023 -1.30 -0.09"]}, "references": {"N_O(-1)": "One N lies on a 4-fold site of O, with 4 Zr at 2.11 to 2.19 Å and 4 O at 2.59 to 2.72 Å. The site of O that holds N is of kind 1 of 2, which has 4 Zr at 2.15 to 2.27 Å in the perfect crystal.", "Nb_Zr(+1)": "One Nb lies on a 7-fold site of Zr, with 7 O at 1.92 to 2.26 Å."}, "primitive_cell_Å": ["5.1534 0.0000 -0.0098", "0.0000 5.2249 0.0000", "-0.8617 0.0000 5.2606"], "supercell_matrix": [[-1, -2, -1], [1, -2, 1], [-2, 1, 1]], "nearest_image_Å": 12.5}, "run_times": ["r²SCAN relaxation in VASP, with core levels and a triplet's single point, 3 runs (144 atoms): 720 to 1,502 s each on 16 vCPUs (AMD EPYC, Intel Xeon).", "r²SCAN relaxation of the perfect cell in VASP, with core levels and Bader charges (144 atoms): 405 s on 16 vCPUs (AMD EPYC).", "r²SCAN single point in VASP, and its Bader charges in critic2, 4 runs (144 atoms): 184 to 312 s each on 16 vCPUs (AMD EPYC, Intel Xeon).", "r²SCAN single points without a core hole and with each, in VASP, from a semilocal warm-up, 4 runs (144 atoms): 501 to 1,372 s each on 16 vCPUs (AMD EPYC, Intel Xeon).", "HSE06 single point without a core hole, in VASP, from a semilocal warm-up, 4 runs (144 atoms): 890 to 1,479 s each on 16 vCPUs (AMD EPYC, Intel Xeon).", "HSE06 single point with a core hole, in VASP, from a semilocal warm-up, 7 runs (144 atoms): 721 to 1,271 s each on 16 vCPUs (AMD EPYC, Intel Xeon).", "PBEsol single points without a core hole and with each, in VASP, from a semilocal warm-up, 4 runs (144 atoms): 247 to 523 s each on 16 vCPUs (AMD EPYC, Intel Xeon).", "PBEsol single point without a core hole, in VASP, from a semilocal warm-up (144 atoms): 140 s on 16 vCPUs (AMD EPYC)."]}